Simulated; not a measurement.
{"formula": "Ag2Zn2Al3", "space_group": "P2_1/c", "property": "optical response and colour of a metal", "method": {"name": "r²SCAN", "program": "dft", "known_error": "In our tests on 21 metals, its reflectance near 633 nm missed the measured one by 4 percentage points in the median, but by 19 to 28 in copper, TiN and AuAl₂, and in an earlier test by 38 in VN."}, "notes": ["The spectrum is that of independent particles, without local fields or spin–orbit coupling. The free electrons' damping isn't calculated, but taken as 0.1 eV. The transitions between bands are smeared by 0.1 eV, and their lifetimes, which would smooth peaks and dips, are left out.", "A reflectance is a flat surface's at normal incidence, and the colour is that of its mirror reflection in daylight. They and ε are means over polarisations. The film is free-standing and has that mean ε, and the sunlight is AM1.5G. The sphere is far smaller than the wavelength, and a value for a range is a mean over photon energy.", "r²SCAN puts the filled d bands of Ag too high, so any transitions from them begin too low, in a true metal by some tenths of an eV.", "The lowest plasmon is taken as the first energy at which ε₁ rises through zero with an ε₂ under 2, or under 5 if that zero is sharp. The strongest peak of energy loss can lie far higher. Over 8 eV ε₁ often grazes zero, so the plasmon can be many eV wide, and another zero could have counted. Its energy hasn't been tested against measurement."], "structure": {"cell": {"a": 5.303, "b": 4.685, "c": 9.465, "beta": 90.81}, "sites": [["Ag", "4e", 0.3851, 0.1869, 0.1766], ["Zn", "4e", 0.1226, 0.6896, 0.2249], ["Al", "2a", 0, 0, 0], ["Al", "4e", 0.2579, 0.5013, 0.9503]], "relaxed_in": "r²SCAN", "starting_structure": "a calculated one from the Alexandria database"}, "values": {"unscreened_plasma_energy_of_free_electrons_eV": 5.42, "least_unscreened_plasma_energy_over_polarisations_eV": 4.98, "polarisation_of_plasmon_and_onset": "in the direction in which the crystal conducts best", "lowest_plasmon_eV": 12.55, "interband_onset_eV": null, "reflectance_percent": {"450 nm": 77, "550 nm": 77, "633 nm": 78, "650 nm": 78}, "permittivity_at_633_nm": {"ε1": -28, "ε2": 30}, "interband_ε2": {"0.5 eV": 131, "0.75 eV": 84, "1 eV": 71, "1.25 eV": 68, "1.5 eV": 51, "2 eV": 28, "3 eV": 10, "5 eV": 2.7}, "plasmonic_quality_−ε1/ε2_at_633_nm": 0.93, "colour_CIELAB": {"L*": 91, "a*": 0, "b*": 0, "C*": 1}, "sunlight_absorbed_by_an_opaque_piece_percent": 22, "daylight_through_a_10_nm_film_percent": 13, "width_of_hyperbolic_range_eV": 0.0, "absorption_of_a_small_sphere_in_water_um2_per_um3": {"400 to 700 nm": 7.9, "700 to 1350 nm": 2.1}, "mean_interband_ε2_from_800_to_2500_nm": 76}, "ground_state": {"method": "r²SCAN", "program": "dft", "energy_above_hull_meV_per_atom": 105, "magnetic_order": "none"}, "notes_on_the_results": {"notes": ["The free electrons' plasma energy is 5.42 eV (6.1 at 18° from c, 5.1 along b and 5.0 at 18° from a). The plasmon is given for light polarised in the direction in which the crystal conducts best. With the transitions between bands, the lowest plasmon lies at 12.55 eV, where that polarisation's ε₁ rises through zero and ε₂, with the free electrons' part, is 0.82.", "For light polarised in the direction in which the crystal conducts best, the ε₂ of the transitions between bands is already over 1 at 0.3 eV, the lowest energy that is looked at, so no onset is given. A clear window, in which it stays under 1 just above the plasmon, is looked for only where the plasmon lies under 5 eV.", "At 633 nm, depending on the polarisation, the reflectance runs from 77 to 81%, a contrast of 4 points.", "The absorption of a small sphere of it in water has no strong, clear peak between 0.5 and 5 eV, but rises to 152 μm² per μm³ by 5 eV. The sphere's plasmon needs ε₁ near −3.5 and a small ε₂."]}, "run_times": {"this_property": ["r²SCAN single point with independent-particle optics (14 atoms, 252 k-points, 126-point k-mesh for the optics, 144 bands, k·p interpolation between the k-points): 70 s on 16 vCPUs (Intel Xeon)."]}}